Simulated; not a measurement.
{"formula": "Li2Sr4Si4ON8", "space_group": "P4/mnc", "property": "Bader charges", "method": {"name": "r²SCAN, with Bader's analysis of the density", "program": "our DFT code", "known_error": "In our tests on over 100 crystals, our DFT code's and VASP's mean charges of an element differed by 0.01 e in the median, and by about 0.3 e at most, in perchlorates, where our DFT code's match a calculation with all the electrons."}, "notes": ["A Bader charge is not an oxidation state: in a salt it's usually smaller, and in an alloy it also counts how the atoms share the space.", "Our own script averages the atoms' charges, and gives any maximum of the density on a bond between two like atoms of a non-metal or metalloid to those atoms.", "The remaining notes are on the crystal's structure and ground state.", "The gap in r²SCAN is typically 20 to 30% too narrow, by our tests."], "values": {"mean_charges_e": {"Li": 0.86, "Sr": 1.51, "Si": 3.19, "O": -1.57, "N": -2.37}, "mean_basin_volumes_Å3": {"Li": 2.7, "Sr": 17.3, "Si": 3.1, "O": 15.4, "N": 17.4}}, "structure": {"cell": {"a": 9.322, "c": 5.567}, "sites": [["Li", "4e", 0, 0, 0.3171], ["Sr", "8h", 0.0551, 0.2654, 0], ["Si", "8h", 0.2697, 0.6207, 0], ["O", "2a", 0, 0, 0], ["N", "8g", 0.1751, 0.6751, 0.25], ["N", "8h", 0.296, 0.4377, 0]], "relaxed_in": "r²SCAN", "starting_structure": "a calculated one from the Open Quantum Materials Database"}, "ground_state": {"method": "r²SCAN", "program": "our DFT code", "energy_above_hull_meV_per_atom": 0, "magnetic_order": "none"}, "run_times": {"this_property": ["Our DFT code, r²SCAN single point with Bader charges (38 atoms, 80 k-points): 20 s on 16 vCPUs (Intel Xeon)."]}}